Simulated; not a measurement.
{"formula": "ZrTi7N8", "space_group": "Fm-3m", "property": "surface energy and work function", "of": {"face": "(1 0 0)", "terminations": ["ZrTi3N4, with Ti4N4 at 2.14 Å beneath it as cut", "Ti4N4, with ZrTi3N4 at 2.14 Å beneath it as cut"]}, "method": {"name": "r²SCAN on a slab", "program": "dft", "known_error": "In our r²SCAN tests, work functions were 0.2 eV too low on average and up to 0.7 (37 faces of 16 crystals), and five elements' mean surface energies within 21% of measurement; compounds' are untested."}, "notes": ["The surface stress is rough: in our test on one face of a metal, it went from 0.8 to 1.9 N/m with the mesh and the thickness.", "The slab's two sides differ, so its energy and stress are their means, and any pair of numbers is in the order of the terminations.", "The slab is bare and stoichiometric. A learned potential (PET-OMat) chose its cut and starting positions, from which r²SCAN relaxed it, with its middle held. A reconstruction may have been missed, and no other thickness was tried."], "structure": {"cell": {"a": 8.569}, "sites": [["Zr", "4a", 0, 0, 0], ["Ti", "4b", 0.5, 0.5, 0.5], ["Ti", "24d", 0, 0.25, 0.25], ["N", "8c", 0.25, 0.25, 0.25], ["N", "24e", 0.2561, 0, 0]], "relaxed_in": "r²SCAN", "starting_structure": "an ordered model of a disordered alloy, made by putting other elements into a structure from the Materials Project or the Crystallography Open Database and relaxing it with the learned potential PET-OMat", "slab": {"atoms": 48, "thickness_A": 12.9, "surface_cell": {"a": 6.06, "b": 6.06, "gamma": 90.0}}}, "values": {"mean_surface_energy_J_per_m2": 1.46, "work_function_eV": [2.45, 2.82], "mean_tensile_surface_stress_averaged_over_directions_N_per_m": 3.7, "outer_atoms_move_out_from_slab_middle_A": [{"Zr": -0.01, "Ti": -0.17, "N": 0.03}, {"N": 0.03, "Ti": -0.14}]}, "ground_state": {"method": "r²SCAN", "program": "dft", "energy_above_hull_meV_per_atom": 33, "magnetic_order": "none"}, "notes_on_the_results": {"notes": ["The cut breaks 32.7 Ti–Ti (3.03 Å), 19.1 Ti–N (2.09 to 2.14 Å), 10.9 Zr–Ti (3.03 Å) and 2.7 Zr–N (2.19 Å) bonds per nm², for the two new faces together."]}, "run_times": {"this_property": ["The learned potential PET-OMat, first guess at the structure, which DFT may not use (16 atoms): 7 s on 4 vCPUs (Intel Xeon).", "The learned potential PET-OMat, screening and relaxations of candidate slabs, 4 runs: from 39 s (at most 112 atoms, 1 face) to 1.8 min (at most 112 atoms, 7 faces) on 16 vCPUs, summing to 4.5 min.", "r²SCAN relaxation in a fixed cell, 4 runs (cell with vacuum): from 30 s (48 atoms, 36 k-points, 5 steps) to 86 s (64 atoms, 30 k-points, 6 steps) on 16 vCPUs (AMD EPYC), summing to 4.1 min.", "r²SCAN single point, 4 runs (cell with vacuum): from 26 s to 1.9 min (both of those: 48 atoms, 81 k-points) on 16 vCPUs (AMD EPYC), summing to 4.4 min.", "r²SCAN single point, 3 runs (16 atoms): from 80 s (1,134 k-points) to 3.0 min (1,386 k-points) on 4 vCPUs (AMD EPYC), summing to 5.8 min.", "Together these used 3.9 vCPU-hours.", "These runs were for 4 cuts of its faces together."]}}